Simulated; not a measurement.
{"formula": "HfCrAl4", "space_group": "Pmma", "property": "plasma frequency and Fermi velocity", "method": {"name": "r²SCAN", "program": "The DFT code and BoltzTraP2 26.3.1", "known_error": "In our tests on 28 metals, its plasma frequencies missed the measured ones by 13% in the median and were mostly too high, most of all in the magnets Fe and FeSn, at 1.7 and 2.6 times the measured."}, "notes": ["BoltzTraP2 interpolated the bands from 1638 irreducible k-points. The sums over the Fermi surface are at 300 K, without spin–orbit coupling. The plasma frequency is Drude's, unscreened. All electrons are taken to have one mean free path λ, which isn't calculated. Correlations that make electrons heavier are left out.", "These are the figures of the magnetic order that is given, and can change much with that order.", "The remaining notes are on the crystal's structure and ground state.", "r²SCAN puts the magnetic metals Cr, Fe and Co too low in energy beside many of their compounds, so one that has been made can seem unstable, most of all where that element is among its competing phases.", "r²SCAN can give a metal moments that are too large, or that the real one lacks, and can choose the wrong order."], "values": {"plasma_frequency_eV": 2.38, "rms_fermi_velocity_1e5_m_per_s": 3.07, "resistivity_times_mean_free_path_1e-16_ohm_m2": 28.8, "lowest_plasma_frequency_eV": 1.91, "highest_plasma_frequency_eV": 2.67, "resistivity_times_mean_free_path_along_best_axis_1e-16_ohm_m2": 24.3, "resistivity_times_mean_free_path_along_worst_axis_1e-16_ohm_m2": 40.7}, "structure": {"cell": {"a": 7.665, "b": 3.945, "c": 6.575}, "sites": [["Hf", "2e", 0.25, 0, 0.3735], ["Cr", "2e", 0.25, 0, 0.7852], ["Al", "2a", 0, 0, 0], ["Al", "2f", 0.25, 0.5, 0.0459], ["Al", "4j", 0.0591, 0.5, 0.6839]], "relaxed_in": "r²SCAN", "starting_structure": "a guess, made by putting other elements into a known structure and scaling its cell"}, "ground_state": {"method": "r²SCAN", "program": "dft", "energy_above_hull_meV_per_atom": 255, "magnetic_order": "antiferromagnetic"}, "notes_on_the_results": {"notes": ["The plasma frequency is 2.67 eV along b, 2.50 along a and 1.91 along c, with a root mean square of 2.38. On their own k-mesh, these sums have 0.38 states per eV and atom at the Fermi level.", "The resistivity times λ is 24.3 × 10⁻¹⁶ Ω m² along b, 25.9 along a and 40.7 along c, with a harmonic mean of 28.8."]}, "run_times": {"this_property": ["r²SCAN single point with band energies, 12 runs (24 atoms, 240 k-points, spin-polarised): from 25 s (bands at 42 k-points) to 2.0 min (bands at 546 k-points) on 16 vCPUs (AMD EPYC), summing to 15 min.", "BoltzTraP2, band interpolation and Boltzmann transport, 5 runs (24 atoms, 20 bands): from 3 s (42 irreducible k-points) to 17 s (1,638 irreducible k-points) on 4 vCPUs (Intel Xeon), summing to 32 s.", "Together these used 3.9 vCPU-hours."]}}